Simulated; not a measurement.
{"formula": "C9H15N9OZn", "space_group": "Cc", "property": "effective masses", "method": {"name": "r²SCAN+rVV10 without spin–orbit coupling or phonons, as the bare bands' conductivity masses, averaged over each edge's carriers at 300 K", "program": "The DFT code and BoltzTraP2 26.3.1"}, "notes": ["A carrier's mass is the harmonic mean over directions.", "The distance to the next band is the least at one k-point, among the states within 0.1 eV of the edge.", "A density-of-states mass gives the effective density of states at 300 K, and can lie under the conductivity mass where a band isn't parabolic.", "Values are capped at 50 mₑ. A heavier mass is only rough, and the interpolation's noise can make it far too light.", "The remaining notes are on the crystal's structure and ground state.", "The gap in r²SCAN+rVV10 is typically 20 to 30% too narrow, by our tests."], "caution": "Some of these results are doubtful; see the notes after them.", "structure": {"cell": {"a": 12.701, "b": 13.66, "c": 8.909, "beta": 122.56}, "sites": [["Zn", "4a", 0.0025, 0.1564, -0.0064], ["C", "4a", 0.024, 0.4149, 0.5706], ["C", "4a", 0.1018, 0.2632, 0.7475], ["C", "4a", 0.2085, 0.3196, 0.6156], ["C", "4a", 0.2099, 0.1932, 0.8104], ["C", "4a", 0.2657, 0.2183, 0.2766], ["C", "4a", 0.2884, 0.2362, 0.7422], ["C", "4a", 0.3217, 0.1194, 0.3234], ["C", "4a", 0.3634, 0.4337, 0.0486], ["C", "4a", 0.4618, 0.4892, 0.204], ["O", "4a", 0.0168, 0.2566, 0.7761], ["N", "4a", 0.005, 0.0775, 0.1989], ["N", "4a", 0.0197, 0.0397, 0.8737], ["N", "4a", 0.0897, 0.1027, 0.3693], ["N", "4a", 0.0986, 0.033, 0.4734], ["N", "4a", 0.111, 0.3348, 0.6519], ["N", "4a", 0.1338, 0.3376, 0.1589], ["N", "4a", 0.1462, 0.2396, 0.1576], ["N", "4a", 0.2411, 0.3749, 0.2735], ["N", "4a", 0.3259, 0.302, 0.3492], ["H", "4a", 0.0729, 0.4848, 0.6171], ["H", "4a", 0.1654, 0.299, 0.4759], ["H", "4a", 0.1727, 0.1208, 0.7549], ["H", "4a", 0.261, 0.3872, 0.6386], ["H", "4a", 0.2609, 0.1872, 0.9554], ["H", "4a", 0.2648, 0.0676, 0.2164], ["H", "4a", 0.271, 0.4568, 0.0159], ["H", "4a", 0.3082, 0.1817, 0.6714], ["H", "4a", 0.3681, 0.448, 0.9322], ["H", "4a", 0.3261, 0.0934, 0.4427], ["H", "4a", 0.3774, 0.2645, 0.8517], ["H", "4a", 0.4164, 0.1221, 0.3516], ["H", "4a", 0.374, 0.3559, 0.0792], ["H", "4a", 0.4547, 0.091, 0.1064], ["H", "4a", 0.477, 0.0881, 0.9255]], "relaxed_in": "r²SCAN+rVV10", "starting_structure": "a measured one from the Crystallography Open Database"}, "values": {"electron_mass_mₑ": 13, "electron_masses_by_direction_mₑ": {"along b": 8.8, "at 10° from a": 9.5, "at 10° from the normal to the ab plane": "over 50"}, "electron_density_of_states_mass_mₑ": 14, "effective_density_of_conduction_states_at_300_K_per_cm3": 1.3e+21, "conduction_bottom_at": "Γ", "distance_to_the_next_conduction_band_eV": 0.0, "hole_mass_mₑ": 35, "hole_masses_by_direction_mₑ": {"at 16° from [101]": 22, "at 8° from [10−1]": 36, "along b": "over 50"}, "hole_density_of_states_mass_mₑ": 12, "effective_density_of_valence_states_at_300_K_per_cm3": 1e+21, "valence_top_at": "Γ", "distance_to_the_next_valence_band_eV": 0.0}, "ground_state": {"method": "r²SCAN+rVV10", "program": "dft", "energy_above_hull_meV_per_atom": 192, "magnetic_order": "none"}, "notes_on_the_results": {"notes": ["Electrons, whose edge lies at Γ: 8.83 mₑ along b, 9.49 at 10° from a and 59 at 10° from the normal to the ab plane, with a harmonic mean of 12.7. Their density-of-states mass, with all bands and valleys, is 13.9 mₑ. At the edge's own wavevector, the next band lies 0.03 eV higher. Among the states within 0.1 eV of the edge, that vertical distance falls to zero.", "Holes, whose edge lies at Γ: 21.5 mₑ at 16° from [101], 35.7 at 8° from [10−1] and 84 along b, with a harmonic mean of 34.7. Their density-of-states mass, with all bands and valleys, is 11.9 mₑ. At the edge's own wavevector, the next band lies 0.07 eV lower. Among the states within 0.1 eV of the edge, that vertical distance falls to zero.", "The remaining notes are on the crystal's structure and ground state.", "Its volume ends 5% smaller than in the measured structure from which it began."], "on_the_method": {"known_error": "We have no test on bands as narrow as its electrons' and holes', whose masses depend strongly on the functional, and whose real carriers often hop as small polarons."}}, "run_times": {"this_property": ["r²SCAN+rVV10 single point with band energies, 6 runs (70 atoms, 16 k-points): from 19 s (bands at 1 k-point) to 3.5 min (bands at 320 k-points) on 16 vCPUs (AMD EPYC), summing to 11 min.", "BoltzTraP2, band interpolation and Boltzmann transport (70 atoms, 8 bands, 278 irreducible k-points): 4 s on 4 vCPUs (Intel Xeon).", "Together these used 2.8 vCPU-hours."]}}